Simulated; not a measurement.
{"formula": "Hg2Cd2ZnTe5", "space_group": "I-4m2", "property": "point defect", "of": {"defect": "Te vacancy", "site": ["Te", "2c", 0, 0.5, 0.25]}, "method": {"name": "r²SCAN+rVV10 supercell at one k-point, searched from several starting structures in PBEsol, corrected for its size, and set against HSE06's band edges", "program": "VASP 6.6.1, with our DFT code for the band edges and the permittivity, and pydefect 0.10.1 for the correction", "known_error": "Seven anion vacancies' levels were 0.6 eV from measured ones on average; formation energies were 0.5 eV off for Schottky and Frenkel pairs, nearly all in halides, and a like calculation of neutral oxygen vacancies was 0.8 eV off."}, "notes": ["Only the nearest neighbours are listed, so longer bonds may be left out.", "The remaining notes are on the crystal's structure and ground state.", "The ground state's two gaps alone don't show whether spin–orbit coupling has inverted the bands.", "With spin–orbit coupling a gap in r²SCAN+rVV10 is usually too narrow, unless the bands are inverted, so it needn't be nearer the real one than the gap without."], "caution": "Some of these results are doubtful; see the notes after them.", "structure": {"cell": {"a": 4.536, "c": 32.356}, "sites": [["Hg", "4e", 0, 0, 0.1985], ["Cd", "4e", 0, 0, 0.4046], ["Zn", "2a", 0, 0, 0], ["Te", "2c", 0, 0.5, 0.25], ["Te", "4f", 0, 0.5, 0.0438], ["Te", "4f", 0, 0.5, 0.6467]], "relaxed_in": "r²SCAN+rVV10", "starting_structure": "a calculated one, made by putting other elements into a structure from the Materials Project or the Crystallography Open Database and relaxing it with the learned potential PET-OMat"}, "values": {"host_band_gap_eV": 0.88, "stable_charges": [2, 0], "further_charges_may_be_stable": true, "transition_levels": [{"charges": "+2/0", "above_valence_band_eV": 0.33, "below_conduction_band_eV": 0.55}], "formation_energy_with_fermi_level_at_valence_band_top_eV": {"+2": 0.52, "0": 1.18, "-1": 2.16, "-2": 2.96, "-3": 4.54}, "formation_energy_with_fermi_level_in_mid_gap_eV": 1.18, "growth_for_these_energies": {"favours_the_defect": "most", "chemical_potentials_from_elements_at_0_K_eV": {"Te": -0.32}, "in_equilibrium_with": ["the phases into which the crystal would decompose, in its place", "elemental Hg", "solid HgTe from the Materials Project"]}, "opposite_growth": {"chemical_potentials_from_elements_at_0_K_eV": {"Te": 0.0}, "in_equilibrium_with": ["the phases into which the crystal would decompose, in its place", "elemental Te"], "adds_to_formation_energy_eV": 0.32}}, "ground_state": {"method": "r²SCAN+rVV10", "program": "our DFT code", "energy_above_hull_meV_per_atom": 11, "magnetic_order": "none"}, "notes_on_the_results": {"notes": ["Charges from +2 to −4 were calculated, in a supercell of 50 atoms whose images lie 10.1 Å apart. There, at one mean-value k-point, away from Γ, VASP relaxed 22 defect structures with PBEsol, and then, with r²SCAN+rVV10, the best at each charge that the defect held. A relaxation stops, often at its first step in the second functional, once it is predicted to gain under 4 meV more in the first or 8 meV in the second, and that gain is counted. One that runs out of steps may have up to 50 meV left. The size correction (after Kumagai and Oba) uses a static permittivity taken as 12.7 to 14.3 by axis. In our DFT code's perturbation theory with r²SCAN a polar vibration is too near zero in frequency to fix the permittivity, and that vibration is taken as real and very soft. That functional gives this crystal a direct gap of only 0.49 eV, so the permittivity is a rough one, from a coarse k-mesh that avoids the points of high symmetry. Of three sites it is on the one that is lowest at a charge of +2, by 0.37 and 0.72 eV in PBEsol. Its other charges were started only there, and on another site its levels may differ.", "Aligned by the mean electrostatic potential, HSE06's valence-band top lies 0.21 eV below r²SCAN+rVV10's, and its conduction-band bottom 0.21 eV above r²SCAN+rVV10's, whose gap is 0.45 eV with the supercell's settings. These values leave out spin–orbit coupling, which narrows the ground state's gap by 0.24 eV. Unless it is said below, a deep level stays put while those edges move, so its depth changes by that edge's shift.", "The level (+2/0) takes more than one electron at once, and there the charge +1 lies at most 0.33 eV higher (which is what a free hole adds to the charge of 0), so the size of any negative U isn't known. No negative state was found to be stable in the gap (though the crossing (0/−2) lies only 0.02 eV inside the conduction band).", "At a charge of +2, its 4 nearest Hg (at first 2.81 Å away) move about 0.65 Å outwards. At a charge of 0, one Hg atom nearby moves 1.6 Å towards the site, and then has 1 Hg at 2.76 Å and 2 Te at 3.25 Å.", "At a charge of −2 it or the atoms near it can rearrange, but the best such structure that was found misses being stable by 0.03 eV where it comes nearest: one Hg atom nearby moves 1.2 Å towards the site, and then has 1 Hg at 2.74 Å and 2 Te at 2.97 to 3.04 Å, while 3 other Hg atoms move 0.8 to 1.0 Å towards the site.", "These energies put the crystal 11 meV per atom above its competing phases of other formulas, which is within the functional's error, so it is taken as level with them, which narrows the chemical potentials' range or fixes them.", "With the Fermi level at the valence-band top, the formation energy is 5.88 eV at a charge of −4. By these runs that charge is never stable, and in a larger cell the defect may not keep it.", "The remaining notes are on the crystal's structure and ground state.", "In r²SCAN+rVV10, a gap as narrow as this crystal's is often half the real one, or less."]}, "run_times": {"this_property": ["Our DFT code, r²SCAN single point, 2 runs (10 atoms): 9 s (25 k-points) and 17 s (128 k-points) on 4 vCPUs (AMD EPYC).", "Our DFT code, r²SCAN single point with band energies, 2 runs (10 atoms, 81 k-points): 14 s (bands at 3 k-points) and 31 s (bands at 53 k-points) on 4 vCPUs (AMD EPYC).", "Our DFT code, HSE06 single point with band energies (10 atoms, 49 k-points, bands at 1 k-point): 2.0 min on 16 vCPUs (AMD EPYC).", "Our DFT code, r²SCAN single point with band energies (10 atoms, 81 k-points, bands at 4 k-points): 22 s on 4 vCPUs (Intel Xeon Platinum 8259CL).", "Our DFT code, r²SCAN DFPT permittivity and Born charges with their ground state (10 atoms, 25 k-points): 2.9 min on 16 vCPUs (Intel Xeon).", "Our DFT code, r²SCAN DFPT Γ-point phonons with their ground state (10 atoms, 25 k-points): 82 min on 4 vCPUs (Intel Xeon 6975P-C).", "pydefect, finite-size charge corrections, 26 runs: 2 to 3 s each on 4 vCPUs (AMD EPYC), summing to 57 s.", "Its runs, timed or not, include those on the perfect crystal, and any on an element, but not those behind its hull of competing phases."]}}